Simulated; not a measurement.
{"formula": "CdRhF6", "space_group": "R-3", "property": "refractive index and optical absorption", "method": {"name": "r²SCAN by independent particles, moved to HSE06's gap, without excitons, local fields, phonons or spin–orbit coupling", "program": "dft", "known_error": "We have no test on magnets, and in our tests on 54 other crystals with direct gaps over 1.2 eV, it missed the refractive index measured below the gap by 3% on average."}, "notes": ["The onsets share the error of HSE06's gap. In our one test on a magnet of a 4d or 5d metal HSE06's gap was about 2 eV wider than the measured one, and in 44 magnetic insulators of 3d metals it missed by 0.7 eV on average.", "The remaining notes are on the crystal's structure and ground state.", "r²SCAN can choose the wrong magnetic order, or give one to a crystal that really has none."], "caution": "Some of these results are doubtful; see the notes after them.", "values": {"refractive_index_at_long_wavelengths": 1.73, "electronic_permittivity": 3.01, "refractive_index_at_589_nm": 1.86, "refractive_index_at_589_nm_by_polarisation": {"across c": 1.81, "along c": 1.96}, "birefringence_at_long_wavelengths": 0.048, "birefringence_at_589_nm": 0.153, "abbe_number": null, "onset_of_direct_absorption_at_1_per_μm_eV": 2.24, "onset_above_band_gap_eV": 0.03, "onset_of_direct_absorption_at_10_per_μm_eV": 2.37, "direct_absorption_at_589_nm_per_μm": 0, "efficiency_of_an_ideal_solar_cell_0.5_μm_thick_by_direct_absorption_percent": 9.7}, "structure": {"cell": {"a": 5.123, "c": 14.452}, "sites": [["Cd", "3a", 0, 0, 0], ["Rh", "3b", 0, 0, 0.5], ["F", "18f", 0.0091, 0.3073, 0.4222]], "relaxed_in": "r²SCAN", "starting_structure": "a calculated one from the Materials Project"}, "ground_state": {"method": "r²SCAN", "program": "dft", "energy_above_hull_meV_per_atom": 0, "magnetic_order": "ferromagnetic", "kind_of_order_is_decided_in_this_method": false}, "notes_on_the_results": {"notes": ["Every transition is moved up by 1.85 eV, which makes the least direct gap 2.23 eV, as in HSE06. The band gap in HSE06 is 2.21 eV, and without phonons nothing is absorbed between the two.", "The transition across r²SCAN's least direct gap, at Γ, is forbidden or nearly so: its Kane energy 2|p|²/m is under 0.01 eV. No transition at that point up to 3.0 eV higher has a mean Kane energy of 1 eV.", "The polarisations' onsets lie close together: their spread, from where one reaches 1 per μm to where all do, is 0.01 eV.", "Up to 9 eV, the mean ε₂, smoothed, has peaks of 1.1 at 2.4 eV, 3.2 at 5.1 eV, 4.1 at 7.8 eV and 4.9 at 8.5 eV.", "The mean index doesn't rise from 656 nm to 486, where it is 1.81 and 1.59, so it has no Abbe number.", "Sunlight (AM1.5G) offers 10.5 mA/cm² above the band gap of 2.21 eV, of which a film 500 nm thick on a mirror, with no reflection at its front, absorbs 5.6. With only the radiative loss of a perfect absorber with that gap, a film's efficiency would be 9.7%. That is as uncertain as the absorption near the edge.", "The shift exceeds the gap that it corrects, so the strength of the absorption near the edge is uncertain. Where that absorption is strong, the index is uncertain too, even at long wavelengths. In a magnet one shift for all transitions is crude, and those within an ion's own shell, which colour many such crystals, are missing.", "The remaining notes are on the crystal's structure and ground state.", "The magnetic order is undecided, since the lowest states are too close to rank with confidence.", "The gap depends on the order: in r²SCAN and on the same k-points, another state, with opposed spins and no net moment, has a gap that is 0.07 eV wider.", "Without a U, the gap in r²SCAN of a compound with moments on an open d shell can be several times too narrow.", "The ground state leaves out spin–orbit coupling, which is strong on Rh, and can change or remove the moments, and with them the order and any gap."]}, "run_times": {"this_property": ["HSE06 single point with band energies (8 atoms, 4×4×4 k-mesh, bands at 1 k-point, spin-polarised): 17 s on 16 vCPUs (AMD EPYC).", "r²SCAN single point with independent-particle optics, 2 runs (8 atoms, 8×8×8 k-mesh, spin-polarised): 17 s (1 k-point for the optics, 15 empty bands) and 90 s (30 empty bands) on 16 vCPUs (AMD EPYC).", "Together these used 33 vCPU-minutes."]}}